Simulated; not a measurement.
{"formula": "C4H6FKN2O6S", "space_group": "P-1", "property": "Seebeck coefficient against doping and temperature", "of": {"carriers": "holes"}, "method": {"name": "Boltzmann equation at a constant relaxation time, on HSE06's bands with spin–orbit coupling, as our own script fitted them to its levels and r²SCAN's", "program": "The DFT code and BoltzTraP2 26.3.1", "known_error": "In our only tests with gaps over 1 eV in r²SCAN, on three oxides and TiCoSb, whose gaps reach 2.2 eV, it fell short of all 14 measured coefficients, typically by a third. Our checks add no k-points between the lines that a note describes, so a value can occasionally be off by several times what they show, above all where many bands cross near an edge, as in a supercell."}, "notes": ["Each mass is that of one parabolic band with as many holes and the same conductivity or Seebeck coefficient.", "The values without an axis are for grains of all orientations side by side. In so low a symmetry the axes are the conductivity's principal ones, which are found anew at each doping and temperature.", "While one sign of carrier conducts, the coefficient depends on how the relaxation time changes with energy, and not on its length. The second set of values has scattering in proportion to the density of states, which in doped crystals missed measurements by more, nearly always falling short, and sometimes had the wrong sign.", "The highest power factor is sought among the dopings of 10¹⁷ to 10²¹ per cm³ that give the coefficient the carriers' own sign, and leave the Fermi level within 0.5 eV of the gap.", "Doping only moves the Fermi level in the static crystal's bands, which is crude at 10²¹ per cm³. Phonon drag and polarons are left out, and whether the crystal can be so doped or so heated isn't calculated.", "The remaining notes are on the crystal's structure and ground state.", "The gap in r²SCAN+rVV10 is typically 20 to 30% too narrow, by our tests."], "caution": "Some of these results are doubtful; see the notes after them.", "structure": {"cell": {"a": 6.538, "b": 8.307, "c": 8.831, "alpha": 70.78, "beta": 74.01, "gamma": 71.89}, "sites": [["K", "2i", 0.1731, 0.152, 0.4166], ["C", "2i", 0.3077, 0.2964, 0.903], ["C", "2i", 0.3754, 0.7169, 0.3336], ["C", "2i", 0.4779, 0.5452, 0.7688], ["C", "2i", 0.4817, 0.8176, 0.1688], ["O", "2i", 0.0485, 0.4835, 0.1934], ["O", "2i", 0.034, 0.7963, 0.116], ["O", "2i", 0.0709, 0.9323, 0.7344], ["O", "2i", 0.1856, 0.3344, 0.6261], ["O", "2i", 0.272, 0.7861, 0.4427], ["O", "2i", 0.4846, 0.6966, 0.7514], ["N", "2i", 0.3552, 0.4552, 0.8985], ["N", "2i", 0.3968, 0.5447, 0.3469], ["H", "2i", 0.0427, 0.0096, 0.8038], ["H", "2i", 0.2082, 0.848, 0.7556], ["H", "2i", 0.2452, 0.231, 1.029], ["H", "2i", 0.2571, 0.5182, 0.9835], ["H", "2i", 0.313, 0.4743, 0.4512], ["H", "2i", 0.365, 0.8585, 0.0871], ["S", "2i", 0.0824, 0.3416, 0.7947], ["F", "2i", 0.4832, 0.0337, 0.8145]], "relaxed_in": "r²SCAN+rVV10", "starting_structure": "a measured one from the Crystallography Open Database"}, "values": {"net_doping_per_cm3": [1e+18, 1e+19, 1e+20, 1e+21], "seebeck_coefficient_microvolt_per_K": {"300 K": [739, 540, 341, 137], "600 K": [765, 566, 367, 162], "900 K": [776, 577, 378, 172]}, "seebeck_coefficient_with_scattering_by_density_of_states_microvolt_per_K": {"300 K": [738, 540, 342, 146], "600 K": [768, 570, 371, 166], "900 K": [777, 578, 379, 173]}, "seebeck_coefficient_by_axis_microvolt_per_K": {"best conducting": {"300 K": [751, 552, 353, 148], "600 K": [770, 572, 373, 166], "900 K": [778, 579, 380, 174]}, "second": {"300 K": [718, 519, 320, 118], "600 K": [757, 559, 360, 156], "900 K": [774, 576, 377, 172]}, "third": {"300 K": [717, 519, 319, 103], "600 K": [746, 548, 348, 143], "900 K": [765, 567, 368, 164]}}, "conductivity_over_relaxation_time_1e18_per_ohm_m_s": {"300 K": [0.0019, 0.019, 0.18, 1.6], "600 K": [0.0011, 0.011, 0.11, 0.94], "900 K": [0.00075, 0.0075, 0.074, 0.65]}, "conductivity_over_relaxation_time_by_axis_1e18_per_ohm_m_s": {"best conducting": {"300 K": [0.0036, 0.036, 0.35, 3.2], "600 K": [0.0023, 0.023, 0.22, 2.0], "900 K": [0.0016, 0.016, 0.16, 1.4]}, "second": {"300 K": [0.0011, 0.011, 0.11, 0.84], "600 K": [0.00057, 0.0057, 0.056, 0.48], "900 K": [0.00038, 0.0038, 0.038, 0.33]}, "third": {"300 K": [0.0009, 0.009, 0.087, 0.66], "600 K": [0.00044, 0.0044, 0.043, 0.35], "900 K": [0.00028, 0.0028, 0.028, 0.24]}}, "fermi_level_below_the_valence_band_top_eV": {"300 K": [-0.18, -0.12, -0.06, 0.01], "600 K": [-0.4, -0.28, -0.16, -0.03], "900 K": [-0.63, -0.45, -0.27, -0.08]}, "conductivity_mass_in_electron_masses": {"300 K": [15, 15, 15, 18], "600 K": [26, 26, 26, 30], "900 K": [38, 38, 38, 43]}, "seebeck_mass_in_electron_masses": {"300 K": [6.7, 6.7, 6.6, 5.4], "600 K": [4.1, 4.1, 4.0, 3.4], "900 K": [3.0, 3.0, 2.9, 2.5]}, "highest_power_factor_over_relaxation_time_1e10_W_per_m_K2_s": {"300 K": 3.4, "600 K": 2.6, "900 K": 2.0}, "doping_at_that_power_factor_per_cm3": {"300 K": 5e+20, "600 K": 7e+20, "900 K": 7e+20}, "seebeck_coefficient_at_that_power_factor_microvolt_per_K": {"300 K": 196, "600 K": 201, "900 K": 204}, "gap_of_these_bands_eV": 5.7}, "ground_state": {"method": "r²SCAN+rVV10", "program": "dft", "energy_above_hull_meV_per_atom": 135, "magnetic_order": "none"}, "notes_on_the_results": {"notes": ["The holes are so heavy that they may hop rather than move in bands, which the calculation assumes.", "The bands are r²SCAN's, corrected by a fit to HSE06's own levels at 37 k-points. Near the edges the fit misses a point that is left out of it by about 2 meV, on average.", "The bands have a gap of 5.70 eV, against a gap of 4.59 eV in r²SCAN with spin–orbit coupling.", "Within 0.3 eV of their top, the valence bands have maxima at the zone-boundary point k = (0, 0.5, 0.5) (one valley). Here k is in the reciprocal axes of the conventional cell. Valleys with a barrier of under 15 meV between them count as one. Where two bands cross, the interpolation can make the crossing look like a valley.", "The sums count the calculated bands' states within 1.2 eV of the band edges, with BoltzTraP2's limit on the Fermi function's argument (fd._FD_XMAX) set to 60. For the second set, our script finds the mean squared velocity at each energy in bins of 0.005 meV, on up to eight randomly shifted k-meshes.", "BoltzTraP2 interpolated the bands from 402 k-points that symmetry leaves distinct, and misses further points near the edges by about 1 meV. The crystal's lattice planes lie up to 8.2 Å apart, so each k-point near a band edge was put on a line of 16 across the zone, at right angles to those planes. As a check, the sums were repeated with lines of half as many, and with a Fourier series that is smoother from one line to the next, each time with other random shifts. That changes the given tables of Seebeck coefficients and conductivities by 2% or less, with a coefficient's size taken as at least 86 μV/K and at most 500.", "The remaining notes are on the crystal's structure and ground state.", "Its volume ends 5% smaller than in the measured structure from which it began. The calculation leaves out thermal and zero-point expansion."]}, "run_times": {"this_property": ["r²SCAN single point, 2 runs (42 atoms): 8 s (24 k-points) and 18 s (100 k-points) on 16 vCPUs (AMD EPYC).", "r²SCAN single point with band energies, 3 runs (42 atoms, 24 k-points): from 9 s (bands at 15 k-points) to 26 s (bands at 131 k-points) on 16 vCPUs (AMD EPYC), summing to 55 s.", "r²SCAN+SOC single point with band energies, 4 runs (42 atoms, 24 k-points): from 22 s (bands at 4 k-points) to 67 s (bands at 51 k-points) on 16 vCPUs (Intel Xeon), summing to 2.9 min.", "Gaussian-process model of a hybrid's correction to the bands, 3 runs: 1 s each on 4 vCPUs (AMD EPYC), summing to 3 s.", "HSE06+SOC single point with band energies, 4 runs (42 atoms, 12 k-points, light settings): from 71 s (bands at 6 k-points) to 3.1 min (bands at 9 k-points) on 32 vCPUs, summing to 8.3 min.", "r²SCAN+SOC single point with band energies, 5 runs (42 atoms, 24 k-points): from 2.1 min (bands at 71 k-points) to 7.3 min (bands at 72 k-points) on 16 vCPUs (Intel Xeon), summing to 24 min.", "BoltzTraP2, band interpolation and Boltzmann transport, 3 runs (42 atoms, 12 bands): from 18 s (202 irreducible k-points) to 26 s (402 irreducible k-points) on 4 vCPUs (AMD EPYC), summing to 69 s.", "BoltzTraP2, band interpolation and search for valleys (42 atoms, 12 bands, 51 irreducible k-points): 3 s on 4 vCPUs (AMD EPYC).", "Together these used 12 vCPU-hours."]}}